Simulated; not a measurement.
{"formula": "Ca2TaWO6", "space_group": "R3", "property": "effective masses", "method": {"name": "r²SCAN+U without spin–orbit coupling or phonons, as the bare bands' conductivity masses, averaged over each edge's carriers at 300 K", "program": "The DFT code and BoltzTraP2 26.3.1"}, "notes": ["A carrier's mass is the harmonic mean over directions.", "The distance to the next band is the least at one k-point, among the states within 0.1 eV of the edge.", "Spin–orbit coupling on its heavy atoms can change the masses markedly.", "The moments are held in their order, which a real crystal may have lost at 300 K. Another order, even of nearly the same energy, can halve or double a heavy mass.", "These masses can depend strongly on the U, and with the same U two codes differed by a quarter in one of our tests. Real carriers in such a crystal may hop as small polarons, which are left out.", "The remaining notes are on the crystal's structure and ground state.", "The gap in r²SCAN+U may be too narrow, but a U on Mo or W can also open a gap in a crystal that is really a metal.", "The magnetic orders were compared without spin–orbit coupling, which is strong on W, and can change which is lowest.", "r²SCAN+U can choose the wrong magnetic order, or give one to a crystal that really has none."], "caution": "Some of these results are doubtful; see the notes after them.", "structure": {"cell": {"a": 5.61, "c": 13.734}, "sites": [["Ca", "3a", 0, 0, 0], ["Ca", "3a", 0, 0, 0.4978], ["Ta", "3a", 0, 0, 0.2313], ["W", "3a", 0, 0, 0.7311], ["O", "9b", 0.0062, 0.4143, 0.9744], ["O", "9b", 0.0861, 0.7305, 0.8102]], "relaxed_in": "r²SCAN+U (U = 3 eV on W)", "starting_structure": "a calculated one from the Alexandria database"}, "values": {"electron_mass_mₑ": 1.8, "electron_masses_by_direction_mₑ": {"in the ab plane": 1.8, "along c": 1.6}, "electron_density_of_states_mass_mₑ": 1.5, "effective_density_of_conduction_states_at_300_K_per_cm3": 4.8e+19, "distance_to_the_next_conduction_band_of_its_spin_eV": 0.11, "hole_mass_mₑ": 3.2, "hole_masses_by_direction_mₑ": {"in the ab plane": 2.2, "along c": 37}, "hole_density_of_states_mass_mₑ": 10, "effective_density_of_valence_states_at_300_K_per_cm3": 8.2e+20, "distance_to_the_next_valence_band_of_its_spin_eV": 0.01}, "ground_state": {"method": "r²SCAN+U", "program": "dft", "energy_above_hull_meV_per_atom": 92, "magnetic_order": "antiferromagnetic"}, "notes_on_the_results": {"notes": ["The magnetic cell is twice as large as the crystal's primitive cell. That folds the bands, so the next band can be the same one, brought from another wavevector.", "The remaining notes are on the crystal's structure and ground state.", "Another structure of this formula, one from the Materials Project in space group P2_1/c, lies 26 meV per atom below the crystal.", "The lowest calculated mixture of competing phases rests on the fitted energy of W, with which that metal's compounds are usually off by 0.1 eV for each of its atoms, and seldom by over 0.3. Alloys and other metal-rich compounds of W are left out in r²SCAN+U, and one of them might lower the mixture."], "on_the_method": {"known_error": "We have no test on magnets or on bands as narrow as its holes', whose masses depend strongly on the functional and the U, and whose real carriers often hop as small polarons."}}, "run_times": {"this_property": ["r²SCAN+U single point with band energies, 5 runs (20 atoms, 196 k-points, spin-polarised): from 20 s (bands at 42 k-points) to 2.2 min (bands at 320 k-points) on 16 vCPUs, summing to 6.0 min.", "BoltzTraP2, band interpolation and Boltzmann transport (20 atoms, 14 bands, 562 irreducible k-points): 12 s on 4 vCPUs (AMD EPYC).", "Together these used 97 vCPU-minutes."]}}